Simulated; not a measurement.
{"formula": "FeAlW2O8", "space_group": "P-1", "property": "refractive index and optical absorption", "method": {"name": "r²SCAN+U by independent particles, moved to HSE06's gap, without excitons, local fields, phonons or spin–orbit coupling", "program": "dft", "known_error": "We have no test on magnets, and in our tests on 54 other crystals with direct gaps over 1.2 eV, it missed the refractive index measured below the gap by 3% on average."}, "notes": ["In a magnet one shift for all transitions is crude, and those within an ion's own shell, which colour many such crystals, are missing. If p, d or f levels of W form a band edge, spin–orbit coupling mixes them, which can brighten a weak or forbidden transition, though not one that parity forbids, and can shrink the spread between polarisations.", "Spin–orbit coupling, which is left out, may change the gap and this spectrum.", "The onsets share the error of HSE06's gap. In our tests on 44 magnetic insulators of 3d metals, HSE06 missed the measured gap, mostly an edge of absorption, by 0.7 eV on average, and was usually too wide.", "The remaining notes are on the crystal's structure and ground state.", "The gap in r²SCAN+U may be too narrow, but a U on Mo or W can also open a gap in a crystal that is really a metal.", "The magnetic orders were compared without spin–orbit coupling, which is strong on W, and can change which is lowest.", "r²SCAN+U can choose the wrong magnetic order, or give one to a crystal that really has none.", "With a U, an order of the d orbitals can distort a crystal far more than it really does."], "caution": "Some of these results are doubtful; see the notes after them.", "values": {"refractive_index_at_long_wavelengths": 2.56, "electronic_permittivity": 6.54, "refractive_index_at_589_nm": 2.25, "refractive_index_at_589_nm_by_polarisation": {"at 25° from c": 1.97, "at 7° from a": 2.29, "at 26° from b": 2.47}, "birefringence_at_long_wavelengths": 0.215, "birefringence_at_589_nm": 0.491, "abbe_number": null, "onset_of_direct_absorption_at_1_per_μm_eV": 1.2, "onset_above_band_gap_eV": 0.04, "onset_of_direct_absorption_at_10_per_μm_eV": 1.25, "direct_absorption_at_589_nm_per_μm": 4.3, "efficiency_of_an_ideal_solar_cell_0.5_μm_thick_by_direct_absorption_percent": 31.6}, "structure": {"cell": {"a": 5.024, "b": 5.481, "c": 9.075, "alpha": 89.91, "beta": 89.42, "gamma": 88.92}, "sites": [["Fe", "2i", 0.2389, 0.3471, 0.249], ["Al", "2i", 0.2458, 0.3412, 0.7486], ["W", "2i", 0.2553, 0.8311, 0.4993], ["W", "2i", 0.2577, 0.8322, 0.0006], ["O", "2i", 0.0719, 0.6328, 0.1409], ["O", "2i", 0.088, 0.1213, 0.1088], ["O", "2i", 0.0944, 0.1162, 0.6129], ["O", "2i", 0.0965, 0.6059, 0.636], ["O", "2i", 0.3978, 0.6137, 0.8667], ["O", "2i", 0.4163, 0.1227, 0.8806], ["O", "2i", 0.4225, 0.1235, 0.3857], ["O", "2i", 0.4272, 0.6376, 0.3613]], "relaxed_in": "r²SCAN+U (U = 2.5 eV on Fe and 3 eV on W)", "starting_structure": "a calculated one from the Materials Project"}, "ground_state": {"method": "r²SCAN+U", "program": "dft", "energy_above_hull_meV_per_atom": 74, "magnetic_order": "antiferromagnetic"}, "notes_on_the_results": {"notes": ["Every transition is moved down by 0.05 eV, which makes the least direct gap 1.20 eV, as in HSE06. The band gap in HSE06 is 1.16 eV, and without phonons nothing is absorbed between the two.", "The transition across r²SCAN+U's least direct gap is weak: its Kane energy 2|p|²/m is 0.09 eV, as a mean over polarisations. Several states lie at each end, and the Kane energy is summed over those at one end. No transition at that point up to 3.0 eV higher has a mean Kane energy of 1 eV. But absorption is strong just above that gap, so the transition across the least direct gap doesn't describe the edge.", "Some polarisation reaches 1 per μm at 1.20 eV, and at 1.40 eV all of them do, a spread of 0.20 eV. The first polarisation lies at 42° from a and the last at 24° from b, 82° apart.", "Up to 8 eV, the mean ε₂, smoothed by 0.1 eV, has peaks of 3.5 at 1.3 eV and 5.9 at 5.2 eV.", "Light of 589 nm lies above the direct gap, so the index there is the real part of a complex one, which we haven't tested and which can change fast with the wavelength. The mean index rises by 0.3520 from 656 to 486 nm, for an Abbe number of 3.6, which doesn't count, since the crystal absorbs at or near those wavelengths.", "Sunlight (AM1.5G) offers 41.9 mA/cm² above the band gap of 1.16 eV, of which a film 500 nm thick on a mirror, with no reflection at its front, absorbs 39.7. With only the radiative loss of a perfect absorber with that gap, a film's efficiency would be 31.6%.", "HSE06 can hold up moments and open a false gap in a compound of a 4d or 5d metal that is really a metal, as many ruthenates and molybdates are.", "The remaining notes are on the crystal's structure and ground state.", "The crystal's relaxation began in space group P2/c with 24 atoms in the primitive cell, and didn't keep that symmetry.", "A U works against bonds between atoms of Mo or W, and favours moments in their place. In this crystal, atoms of Mo or W have moments, and their polyhedra share edges or faces. Not all such neighbours really bond. But if these do, their moments, their couplings and the gap may be false, and a form with shorter bonds may be more stable. An oxide may also seem much more stable than it is: of 36 with such moments, the U lowered the energy above the hull in 28, and by over 100 meV per atom in 11."]}, "run_times": {"this_property": ["HSE06 single point with band energies, 2 runs (48 atoms, 16 k-points, bands at 8 k-points, spin-polarised): 95 s to 1.7 min each on 32 vCPUs (AMD EPYC).", "PBEsol+U single point, 2 runs (48 atoms, 8 k-points, spin-polarised): 22 to 30 s each on 4 vCPUs (AMD EPYC).", "PBEsol+U search for the lowest filling of the orbitals (48 atoms, 8 k-points, spin-polarised, light settings): 1.9 min on 16 vCPUs (AMD EPYC).", "r²SCAN+U single point with independent-particle optics (48 atoms, 96 k-points, 48-point k-mesh for the optics, 369 bands, k·p interpolation between the k-points, spin-polarised): 2.8 min on 16 vCPUs (AMD EPYC).", "r²SCAN+U single point with independent-particle optics (48 atoms, 96 k-points, 1 k-point for the optics, 118 empty bands, spin-polarised): 2.7 min on 16 vCPUs (AMD EPYC).", "Together these used 3.8 vCPU-hours."]}}